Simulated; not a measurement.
{"formula": "Ca2MgPt4Ge3", "space_group": "P-4m2", "property": "relaxed structure and formation energy", "method": {"name": "r²SCAN", "program": "our DFT code", "known_error": "On alloys and other crystals with few anions or none in our tests, it missed measured formation enthalpies by 0.05 eV per atom and volumes by 1.5% on average. Its competing phases and elements may have used any of our builds. Put on one zero, their energies agreed within 0.13 meV per atom in nine of ten, but about one magnetic run in fifty ended in another state."}, "notes": ["A learned potential took the relaxation's first steps, and DFT finished it. No distortion of lower symmetry was looked for, except any that an order of spins or orbitals brings, so the crystal may be unstable against one.", "The values with spin–orbit coupling rest on a further run, with no atom moved. All the others leave it out. In our tests on six compounds, our DFT code and VASP differed by 0.01 eV per atom on average in the coupling's effect on the formation energy.", "The hull is built from a list of measured and predicted phases of these elements, in the same method. Most of those were relaxed by a learned potential and then loosely by DFT, which in a few left the potential's cell as it was.", "In our tests the cohesive energies of 22 transition metals missed by 0.4 eV per atom on average, and a compound carries its elements' errors in proportion.", "The states at the Fermi level are averaged over about 0.1 eV.", "A label such as Pt1 counts that element's sites, in the structure's order.", "The formation energy is relative to fcc Ca, hcp Mg, fcc Pt and diamond Ge.", "Our list of phases has no other structure of this formula, so none was compared."], "caution": "Some of these results are doubtful; see the notes after them.", "structure": {"cell": {"a": 4.182, "c": 10.791}, "sites": [["Ca", "2g", 0, 0.5, 0.2561], ["Mg", "1a", 0, 0, 0], ["Pt", "1c", 0.5, 0.5, 0.5], ["Pt", "1d", 0, 0, 0.5], ["Pt", "2g", 0, 0.5, 0.8569], ["Ge", "1b", 0.5, 0.5, 0], ["Ge", "2g", 0, 0.5, 0.6313]], "relaxed_in": "r²SCAN", "before_relaxation": {"source": "a calculated one from the Alexandria database", "space_group": "P-4m2", "cell": {"a": 4.149, "c": 11.183}, "sites": [["Ca", "2g", 0, 0.5, 0.2554], ["Mg", "1a", 0, 0, 0], ["Pt", "1c", 0.5, 0.5, 0.5], ["Pt", "1d", 0, 0, 0.5], ["Pt", "2g", 0, 0.5, 0.8545], ["Ge", "1b", 0.5, 0.5, 0], ["Ge", "2g", 0, 0.5, 0.634]]}}, "values": {"formation_energy_eV_per_atom": -0.877, "energy_above_hull_meV_per_atom": 23, "cohesive_energy_eV_per_atom": 4.9, "band_gap_eV": 0.0, "states_at_fermi_level_per_eV_per_atom": 0.56, "unenhanced_sommerfeld_coefficient_mJ_per_K2_per_mol_of_atoms": 1.32, "density_g_per_cm3": 9.7, "volume_Å3_per_atom": 18.87, "magnetic_order": "none", "formation_energy_with_spin_orbit_eV_per_atom": -0.855, "band_gap_with_spin_orbit_eV": 0.0, "states_at_fermi_level_with_spin_orbit_per_eV_per_atom": 0.56, "dimensions_of_bonding": 3, "is_polar": false, "nearest_neighbours_Å": {"Pt–Ge": 2.43, "Mg–Pt": 2.6, "Ca–Ge": 3.2}, "neighbours": {"Ca": "6 Ge (4 at 3.20 and 2 at 3.47 Å), 8 Pt (4 at 3.20 and 4 at 3.36 Å) and 2 Mg at 3.47 Å [1 more Ge at 4.05 Å]", "Mg": "4 Pt at 2.60 Å, 4 Ge at 2.96 Å and 4 Ca at 3.47 Å [distorted cuboctahedron]", "Pt1 and Pt2": "4 Ge at 2.53 Å, 4 Pt at 2.96 Å and 4 Ca at 3.36 Å", "Pt3": "3 Ge (1 at 2.43 and 2 at 2.60 Å), 2 Mg at 2.60 Å and 4 Ca at 3.20 Å", "Ge1": "4 Pt at 2.60 Å, 4 Mg at 2.96 Å and 4 Ca at 3.47 Å [distorted cuboctahedron]", "Ge2": "5 Pt (1 at 2.43 and 4 at 2.53 Å) and 4 Ca at 3.20 Å"}, "lowest_mixture_of_other_formulas": [{"formula": "CaPt2Ge2", "space_group": "P2_1/c", "share_of_atoms": 0.5, "formation_energy_eV_per_atom": -0.848, "structure_is_from": "OQMD"}, {"formula": "CaPtGe", "space_group": "Pnma", "share_of_atoms": 0.3, "formation_energy_eV_per_atom": -0.979, "structure_is_from": "the Materials Project"}, {"formula": "MgPt", "space_group": "P4/mmm", "share_of_atoms": 0.2, "formation_energy_eV_per_atom": -0.912, "structure_is_by_analogy": true}], "energy_above_that_mixture_meV_per_atom": 23}, "notes_on_the_results": {"notes": ["In a separate calculation of its elastic constants at 0 K, a strain lowered the structure's energy, so it came out mechanically unstable. These values are for it undistorted.", "No lower state came from starting with parallel or opposed spins."]}, "run_times": {"relaxation_and_ground_state": ["The learned potential PET-MAD, first guess at the structure, which DFT may not use (10 atoms): 16 s on 4 vCPUs (Intel Xeon).", "Our DFT code, r²SCAN single point, 9 runs (10 atoms): from 11 s (216 k-points, light settings) to 27 s (196 k-points, spin-polarised, light settings) on 4 vCPUs, summing to 3.0 min.", "Our DFT code, r²SCAN single point, 3 runs (20 atoms, spin-polarised, light settings): from 19 s (98 k-points) to 35 s (128 k-points) on 16 vCPUs (AMD EPYC), summing to 77 s.", "Our DFT code, r²SCAN relaxation (10 atoms, 196 k-points, 5 steps): 25 s on 4 vCPUs (AMD EPYC).", "Our DFT code, r²SCAN single point with band energies (10 atoms, 256 k-points, bands at 115 k-points): 16 s on 16 vCPUs (AMD EPYC).", "Our DFT code, r²SCAN single point with density of states (10 atoms, 147 k-points, 1,176-point k-mesh for the density of states): 33 s on 4 vCPUs (AMD EPYC).", "Our DFT code, r²SCAN+SOC single point with density of states (10 atoms, 147 k-points, 1,176-point k-mesh for the density of states): 38 s on 16 vCPUs (AMD EPYC).", "Together these used 52 vCPU-minutes."]}}